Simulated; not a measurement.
{"formula": "CaPd2Ag10", "space_group": "Fmmm", "property": "plasma frequency and Fermi velocity", "method": {"name": "r²SCAN", "program": "The DFT code and BoltzTraP2 26.3.1", "known_error": "In our tests on 28 metals, its plasma frequencies missed the measured ones by 13% in the median and were mostly too high, most of all in the magnets Fe and FeSn, at 1.7 and 2.6 times the measured."}, "notes": ["BoltzTraP2 interpolated the bands from 2835 irreducible k-points. The sums over the Fermi surface are at 300 K, without spin–orbit coupling. The plasma frequency is Drude's, unscreened. All electrons are taken to have one mean free path λ, which isn't calculated. Correlations that make electrons heavier are left out."], "values": {"plasma_frequency_eV": 5.66, "rms_fermi_velocity_1e5_m_per_s": 8.82, "resistivity_times_mean_free_path_1e-16_ohm_m2": 14.0, "lowest_plasma_frequency_eV": 5.57, "highest_plasma_frequency_eV": 5.74, "resistivity_times_mean_free_path_along_best_axis_1e-16_ohm_m2": 13.2, "resistivity_times_mean_free_path_along_worst_axis_1e-16_ohm_m2": 14.9}, "structure": {"cell": {"a": 5.449, "b": 13.143, "c": 13.438}, "sites": [["Ca", "4a", 0, 0, 0], ["Pd", "8e", 0.25, 0.25, 0], ["Ag", "8d", 0.25, 0, 0.25], ["Ag", "16m", 0, 0.1093, 0.3921], ["Ag", "16m", 0, 0.1781, 0.172]], "relaxed_in": "r²SCAN", "starting_structure": "a calculated one from the Alexandria database"}, "ground_state": {"method": "r²SCAN", "program": "dft", "energy_above_hull_meV_per_atom": 56, "magnetic_order": "none"}, "notes_on_the_results": {"notes": ["The plasma frequency is 5.74 eV along c, 5.68 along a and 5.57 along b, with a root mean square of 5.66. On their own k-mesh, these sums have 0.29 states per eV and atom at the Fermi level.", "The resistivity times λ is 13.2 × 10⁻¹⁶ Ω m² along a, 14.0 along c and 14.9 along b, with a harmonic mean of 14.0."]}, "run_times": {"this_property": ["r²SCAN single point with band energies, 13 runs (13 atoms, 180 k-points): from 9 s (bands at 69 k-points) to 84 s (bands at 320 k-points) on 16 vCPUs, summing to 8.4 min.", "BoltzTraP2, band interpolation and Boltzmann transport, 5 runs (13 atoms, 5 bands): from 10 s (69 irreducible k-points) to 75 s (2,835 irreducible k-points) on 4 vCPUs (AMD EPYC), summing to 2.1 min.", "Together these used 2.4 vCPU-hours."]}}